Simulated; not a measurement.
{"formula": "Ta3B4", "space_group": "Immm", "property": "electron–phonon coupling and superconductivity", "method": {"name": "Harmonic phonons and their coupling to the electrons by linear response in PBEsol, with spin–orbit coupling, and then the isotropic Eliashberg equations, with an assumed μ* of 0.13, the conventional value (arXiv:cond-mat/9604124), which we take at the phonons' root mean square energy", "program": "dft", "known_error": "In our tests on 11 heavy superconductors it gave 0.4 to 3.4 times the measured transition temperatures, and typically 0.8 times."}, "notes": ["The mesh of phonons stands for a supercell 13 Å wide. The electrons' smearing of 0.4 eV, with which the phonons were calculated, can hide a weak charge-density wave. For the sums over the Fermi surface, the phonons and their coupling were interpolated onto a much denser mesh.", "A transition temperature of zero means that none was found down to 0.1 K.", "Our own script gets the gap at 0 K, which is Δ and not 2Δ, from the isotropic transition by Mitrović's fit, the coherence length from that gap, and the penetration depth from λ and the plasma energy, as means over directions for a crystal without defects.", "It's in PBEsol since the DFT code's linear response in r²SCAN doesn't take spin–orbit coupling."], "caution": "Some of these results are doubtful; see the notes after them.", "values": {"electron_phonon_coupling_lambda": 0.36, "lambda_by_the_element_that_moves": {"Ta": 0.24, "B": 0.12}, "three_lowest_branches_share_of_lambda_percent": 24, "most_strongly_coupled_share_of_the_zone_that_gives_half_of_lambda_percent": 42, "superconducting_temperature_K": 0.19, "superconducting_temperature_at_other_mu_star_K": {"0.10": 0.57, "0.16": 0}, "superconducting_temperature_anisotropic_K": 0.23, "superconducting_temperature_by_mcmillans_formula_K": 0.23, "superconducting_temperature_by_allen_and_dynes_formula_K": 0.23, "superconducting_gap_meV": 0.029, "london_penetration_depth_nm": 40, "coherence_length_nm": 3800, "sommerfeld_coefficient_with_phonon_enhancement_mJ_per_K2_per_mol_of_formula_units": 5.8, "states_of_both_spins_at_fermi_level_per_eV_per_atom": 0.26, "plasma_energy_eV": 5.7, "root_mean_square_fermi_speed_1e6_m_per_s": 0.7, "coupling_weighted_logarithmic_mean_phonon_energy_meV": 30, "coupling_weighted_root_mean_square_phonon_energy_meV": 46, "lambda_times_mean_square_phonon_energy_meV2": 740, "phonon_energy_below_which_half_of_lambda_lies_meV": 22, "highest_phonon_energy_meV": 98}, "structure": {"cell": {"a": 3.134, "b": 3.285, "c": 14.01}, "sites": [["Ta", "2a", 0, 0, 0], ["Ta", "4j", 0.5, 0, 0.1852], ["B", "4i", 0, 0, 0.4358], ["B", "4j", 0.5, 0, 0.3666]], "relaxed_in": "r²SCAN", "starting_structure": "a calculated one from the Materials Project"}, "ground_state": {"method": "r²SCAN", "program": "dft", "energy_above_hull_meV_per_atom": 0, "magnetic_order": "none"}, "notes_on_the_results": {"notes": ["The values aren't for the structure given, but for the one to which it relaxes again in PBEsol without spin–orbit coupling, where its volume is 1.0% smaller.", "The anisotropic transition temperature is from equations that let the gap vary over the Fermi surface, and follow the density of states away from the Fermi level. At a quarter of that temperature, the middle 90% of the states at the Fermi level have gaps of 0.025 to 0.043 meV, a spread of 53% of their mean. With a transition under 1 K, that spread is unsure, and isn't among the values.", "With an eighth of the points on the mesh for the Fermi surface, λ comes out 4% higher, and the transition within 0.1 K. The full mesh's density of states is within 3% of the converged one. The phonons' own mesh wasn't refined. The phonons were calculated directly at none of the wavevectors that would double the primitive cell, so an instability there could be missed."]}, "run_times": {"this_property": ["PBEsol single point, 2 runs (7 atoms): 5 s (144 k-points) and 11 s (1,296 k-points) on 4 vCPUs (AMD EPYC).", "PBEsol relaxation (7 atoms, 512 k-points, 6 steps): 10 s on 4 vCPUs (AMD EPYC).", "PBEsol+SOC DFPT electron–phonon coupling with its ground state, Boltzmann resistivity and Eliashberg equations (7 atoms, 675 k-points, 25-point q-mesh, 5,400-point fine k- and q-mesh): 3.7 h on 60 vCPUs (Intel Xeon).", "Together these used 220 vCPU-hours."]}}